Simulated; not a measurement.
{"formula": "RbBCl3", "space_group": "Pnnm", "property": "orbital make-up of the electronic states", "method": {"name": "r²SCAN+rVV10, with Löwdin's projections of the states", "program": "our DFT code", "known_error": "In our tests on 61 crystals, our DFT code and VASP agreed within 0.05 eV on a centre and 1 point on a share nine times in ten, but another choice of orbitals often changes a share by 10 to 60% of itself, and typically moves a centre by 0.1 eV, or by 0.3 for an early metal's d and 0.7 for a metal's p."}, "notes": ["Our DFT code projects the states on free atoms' orbitals, made orthogonal by Löwdin's method, and our own script averages over energy, so counts and shares are approximate.", "A shell's centre is the mean energy of the middle 80% of its filled states, over all its element's atoms, and its marks are the means around their 10% and 90% points. Its count includes its share of the bonds, so a formally empty shell has one too.", "Energies are from the valence-band top, and states are counted down to −17 eV. A shell may have gaps between its marks, so its centre is a mean and needn't be a level. Weight in a distant band can pull a mark far out, and the centre too.", "The shares of the highest filled and the lowest empty state are means over any states that are degenerate with them. Those within 0.3 eV can differ, since a flatter band nearby can outweigh that state.", "These states are calculated without spin–orbit coupling, which would split Rb 4p.", "The remaining notes are on the crystal's structure and ground state.", "The gap of a halide in r²SCAN+rVV10 is typically 25 to 35% too narrow, by our tests."], "caution": "Some of these results are doubtful; see the notes after them.", "values": {"filled_shells": {"Rb 4p": {"electrons_per_atom": 6.0, "centre_eV": -9.43, "lower_mark_eV": -9.5, "upper_mark_eV": -9.4}, "B 2p": {"electrons_per_atom": 2.2, "centre_eV": null, "lower_mark_eV": null, "upper_mark_eV": -0.7}, "Cl 3p": {"electrons_per_atom": 5.4, "centre_eV": -2.53, "lower_mark_eV": -5.2, "upper_mark_eV": -1.1}}, "shares_within_0.3_eV_of_the_valence_band_top_percent": {"Cl 3p": 59, "B 2p": 30, "the rest": 11}, "shares_within_0.3_eV_of_the_conduction_band_bottom_percent": {"B 2p": 34, "Cl 3p": 22, "the rest": 45}, "shares_of_the_highest_filled_state_percent": {"Cl 3p": 60, "B 2p": 30, "the rest": 10}, "shares_of_the_lowest_empty_state_percent": {"B 2p": 45, "Cl 3p": 21, "the rest": 34}}, "structure": {"cell": {"a": 7.26, "b": 9.838, "c": 6.771}, "sites": [["Rb", "4g", 0.0204, 0.2469, 0], ["B", "4g", 0.4027, 0.5479, 0], ["Cl", "4g", 0.4585, 0.7362, 0], ["Cl", "8h", 0.2443, 0.0118, 0.2743]], "relaxed_in": "r²SCAN+rVV10", "starting_structure": "a calculated one from the Alexandria database"}, "ground_state": {"method": "r²SCAN+rVV10", "program": "our DFT code", "energy_above_hull_meV_per_atom": 16, "magnetic_order": "none"}, "notes_on_the_results": {"notes": ["Part of B 2p lies far down, among the s bands, which pull its lower mark down to −15.1 eV, and can pull its centre too, which comes out at −6.34 eV, so neither is given as a value.", "The highest energy at which Rb 4p holds most of the states is −9.36 eV, and the next band begins 1.50 eV above that.", "The rest of the states lies in shells that aren't named, such as most elements' outer s, or in no orbital, as between the atoms. At the conduction-band bottom it is so large that the named shells are a poor description. Most metals' empty p shells aren't projected on, so their neighbours' counts and shares take in part of that weight."]}, "run_times": {"this_property": ["Our DFT code, r²SCAN+rVV10 single point with density of states (20 atoms, 48 k-points, 384-point k-mesh for the density of states): 29 s on 16 vCPUs (AMD EPYC)."]}}